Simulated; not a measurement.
{"formula": "Na3Tm3ZrS8", "space_group": "R-3m", "property": "electric field gradients and quadrupole couplings", "method": {"name": "r²SCAN", "program": "our DFT code", "known_error": "In our tests on 74 crystals, 83 quadrupole couplings of various elements lay typically 10% from the measured ones, and within 25% four times in five, though small ones can be far off."}, "notes": ["The gradients are for atoms at rest. Vzz is the tensor's principal value of largest size. A coupling is the size of eQVzz/h, for the isotope's tabulated quadrupole moment Q (Stone, IAEA, INDC(NDS)-0833, 2021). A site's number counts its element's sites in the structure's order.", "Any hyperfine field from the 4f moments of Tm is left out.", "The remaining notes are on the crystal's structure and ground state.", "Tm is calculated as trivalent, with its 4f electrons held in the core, so their moment and levels are left out. Its PAW file is pslibrary's, regenerated with an added f projector that was set by agreement with VASP.", "Tm's empty 4f level may really lie below the conduction band, and narrow the gap.", "The gap in r²SCAN is usually too narrow, unless a real 4f level lies inside it."], "values": {"sites": {"Na": {"Vzz_1e21_V_per_m2": -0.23, "asymmetry": 0.07, "Vzz_axis": "along c", "isotope": "23Na", "quadrupole_coupling_size_MHz": 0.588, "highest_NQR_line_MHz": 0.294}, "Tm": {"Vzz_1e21_V_per_m2": null}, "Zr": {"Vzz_1e21_V_per_m2": 0.93, "asymmetry": 0.0, "isotope": "91Zr", "quadrupole_coupling_size_MHz": 3.97, "highest_NQR_line_MHz": 1.19}, "S1": {"Vzz_1e21_V_per_m2": 0.55, "asymmetry": 0.0, "isotope": "33S", "quadrupole_coupling_size_MHz": 0.922, "highest_NQR_line_MHz": 0.461}, "S2": {"Vzz_1e21_V_per_m2": 0.88, "asymmetry": 0.23, "isotope": "33S", "quadrupole_coupling_size_MHz": 1.47, "highest_NQR_line_MHz": 0.743}}}, "structure": {"cell": {"a": 7.737, "c": 19.967}, "sites": [["Na", "9d", 0.5, 0, 0.5], ["Tm", "9e", 0.5, 0, 0], ["Zr", "3a", 0, 0, 0], ["S", "6c", 0, 0, 0.2583], ["S", "18h", 0.1605, 0.8395, 0.0726]], "relaxed_in": "r²SCAN", "starting_structure": "a calculated one from the Alexandria database"}, "ground_state": {"method": "r²SCAN", "program": "our DFT code", "energy_above_hull_meV_per_atom": 0, "magnetic_order_without_4f_moments": "none"}, "notes_on_the_results": {"notes": ["In 10²¹ V/m², Vzz comes out as +3.83 (asymmetry 0.07) at Tm. That isn't given as a value, since the 4f electrons are frozen as a round shell, which leaves out their own gradient.", "Among the atoms of Na, Vzz lies along 3 different directions."]}, "run_times": {"this_property": ["Our DFT code, r²SCAN single point with electric field gradients (15 atoms, 5×5×5 k-mesh): 11 s on 4 vCPUs (AMD EPYC)."]}}